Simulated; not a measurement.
{"formula": "VRuGe", "space_group": "P-3m1", "property": "magnetocrystalline anisotropy and orbital moments", "method": {"name": "r²SCAN with spin–orbit coupling, in the projected form, by second variation, summed by tetrahedra, without the spins' canting", "program": "dft", "known_error": "On 20 ferromagnetic metals in our tests, given their measured structures and orders, it had the measured easy direction for 16 and the anisotropy constant within a factor of two for 10, but another order can reverse its sign. r²SCAN has no unique form for spins that can tilt. On 60 random magnets with small cells, in the DFT code but with smearing, older PAW data and coarser k-meshes, the spin–orbit part in its multicollinear form, which we trust less, differed from the projected form's by a median of 21%, and had the other sign for 6."}, "notes": ["The anisotropy is for 0 K, and includes the dipolar energy. We haven't tested the orbital moments against measurements.", "The remaining notes are on the crystal's structure and ground state.", "r²SCAN can give a metal moments that are too large, or that the real one lacks, and can choose the wrong order.", "r²SCAN's large moments on V made several metals' volumes over 5% too large in our tests."], "values": {"anisotropy_constant_MJ_per_m3": -1.22, "anisotropy_energy_meV_per_magnetic_atom": -0.31, "easy_plane_at_right_angles_to": "c", "direction_is_clear_of_the_k_point_error": true, "spin_magnetisation_T": 0.15, "orbital_moments_μB": {"spins along c": {"V1": -0.007, "V2": -0.002, "Ru": 0.011}, "spins along [120]": {"V1": -0.007, "V2": 0.003, "Ru": 0.013}}}, "structure": {"cell": {"a": 4.286, "c": 5.147}, "sites": [["V", "1a", 0, 0, 0], ["V", "1b", 0, 0, 0.5], ["Ru", "2d", "1/3", "2/3", 0.1902], ["Ge", "2d", "1/3", "2/3", 0.6943]], "relaxed_in": "r²SCAN", "starting_structure": "a calculated one from the Alexandria database"}, "ground_state": {"method": "r²SCAN", "program": "dft", "energy_above_hull_meV_per_atom": 72, "magnetic_order": "ferrimagnetic"}, "notes_on_the_results": {"notes": ["In the calculated order, spins are opposed in all of the V1–V2 pairs at 2.57 Å. An element's sites are numbered as they come in the structure. The real crystal's pattern can be another.", "Spin–orbit coupling is added to the collinear state by second variation. In r²SCAN the spin moments within atomic spheres are V1 −0.93, V2 1.70, Ru 0.04 μB.", "The spins lie in the plane at right angles to c. Along c they cost 0.311 meV per magnetic atom more, so K = −1.22 MJ/m³, to within about 0.05 from the k-points and how they are summed.", "In meV per magnetic atom, the energy along [120] less that along c is made of −0.276 from spin–orbit coupling in second variation with smearing, −0.015 from removing the smearing and −0.020 from the dipolar fields between the atoms (without a sample's shape). Half the change in each element's spin–orbit energy is V −0.003, Ru −0.246, Ge −0.027. That splits what two elements cause together equally between them, and would add up to the first part if second order were exact.", "Orbital moments are means over a site's atoms, projected on orthogonalised (Löwdin) atomic orbitals, in second variation, and positive where parallel to the atom's spin.", "The anisotropy field 2|K|/M would be 20.2 T, but no field, magnetic hardness or energy product is given as a value where μ₀M is under 0.2 T.", "The dipolar part is summed over the spin density of the run without spin–orbit coupling. It leaves out each atom's field on itself, taking an atom to be all the points that lie nearest to it. With touching spheres as the atoms, it would be −0.021 meV per magnetic atom, in place of −0.020.", "In its projected form, r²SCAN sees the spin density only along the direction that is being tested, so a tilt of the spins away from that direction has no exchange field. Symmetry lets the spins cant when they lie along some of these directions. The projected form leaves out the energy of that canting, which can exceed the whole anisotropy, and reverse its sign.", "The finest k-mesh has 3,888 points. The directions' energies are summed on it by tetrahedra, which have no smearing but converge more slowly with the k-mesh. The density, the spin and orbital moments and the elements' shares have a Gaussian smearing of 0.1 eV. The PAW data and the cutoff, of 495 eV, are the defaults of the DFT code.", "The remaining notes are on the crystal's structure and ground state.", "The crystal's relaxation began in space group C2/m with 6 atoms in the primitive cell, and ended within 0.03 Å of the higher symmetry of space group P-3m1."]}, "run_times": {"this_property": ["r²SCAN single point (6 atoms, 486 k-points, spin-polarised): 27 s on 4 vCPUs (Intel Xeon).", "NumPy and SciPy, dipolar sum over the spin density: 3 s on 4 vCPUs (Intel Xeon).", "r²SCAN single point with force-theorem magnetic anisotropy, continued from the converged state (6 atoms, 486 k-points, 3,888-point k-mesh for the non-self-consistent bands, spin-polarised): 5.2 min on 4 vCPUs (Intel Xeon).", "Together these used 23 vCPU-minutes."]}}